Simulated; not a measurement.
{"formula": "Fe2(SO4)3", "space_group": "P2_1/c", "property": "relaxed structure and formation energy", "method": {"name": "r²SCAN+U (U = 2.5 eV on Fe)", "program": "dft", "known_error": "On oxides and halides with a U in our tests, it missed measured formation enthalpies by 0.03 eV per atom and volumes by 1% on average. Its competing phases and elements may have used any of our builds. Put on one zero, their energies agreed within 0.13 meV per atom in nine of ten, but about one magnetic run in fifty ended in another state."}, "notes": ["A learned potential took the relaxation's first steps, and DFT finished it. No distortion of lower symmetry was looked for, except any that an order of spins or orbitals brings, so the crystal may be unstable against one.", "The hull is built from a list of measured and predicted phases of these elements, in the same method. Most of those were relaxed by a learned potential and then loosely by DFT, which in a few left the potential's cell as it was.", "The energies of the metals with a U, and of O₂, F₂ and Cl₂, each have a shift that is fitted to measured formation enthalpies.", "A label such as Fe1 counts that element's sites, in the structure's order.", "The formation energy is relative to Fe's fitted energy, orthorhombic S₈ and O₂'s fitted energy.", "In our tests on oxides, the gap in r²SCAN with a U missed measured ones by 0.5 eV on average, and was about as often too wide as too narrow.", "r²SCAN+U can choose the wrong magnetic order, or give one to a crystal that really has none."], "caution": "Some of these results are doubtful; see the notes after them.", "values": {"formation_energy_eV_per_atom": -1.603, "energy_above_hull_meV_per_atom": 0, "band_gap_eV": 2.54, "gap_is_direct": false, "least_direct_gap_eV": 2.57, "density_g_per_cm3": 3.18, "volume_Å3_per_atom": 12.28, "magnetic_order": "ferrimagnetic", "kind_of_order_is_decided_in_this_method": true, "net_moment_μB_per_formula_unit": 0.0, "dimensions_of_bonding": 3, "is_polar": false, "nearest_neighbours_Å": {"S–O": 1.47, "Fe–O": 1.97}, "neighbours": {"Fe1 and Fe2": "6 O at 1.97 to 2.05 Å [FeO₆ octahedron, angles 86 to 97°]", "S1, S2 and S3": "4 O at 1.47 to 1.48 Å", "O1, O2, O3, O4, O5, O6, O7, O8, O9, O10, O11 and O12": "1 S at 1.47 to 1.48 Å and 1 Fe at 1.97 to 2.05 Å (S–O–Fe 135 to 161°)"}, "lowest_mixture_of_other_formulas": [{"formula": "FeSO4", "space_group": "Cmcm", "share_of_atoms": 0.706, "formation_energy_eV_per_atom": -1.642, "structure_is_from": "the Materials Project"}, {"formula": "SO3", "space_group": "P2_1/c", "share_of_atoms": 0.235, "formation_energy_eV_per_atom": -1.228, "structure_is_from": "the Materials Project"}, {"formula": "O2", "share_of_atoms": 0.059}], "energy_above_that_mixture_meV_per_atom": -155}, "measured": ["Measured at an unlisted temperature: a = 8.262 Å, b = 8.250 Å, c = 14.124 Å and β = 124.99° (Long et al., Inorganic Chemistry 18, 624, 1979; COD 4343674). The relaxed volume is 5.8% larger. In the measured cell, the relaxed fractional coordinates put every atom within 0.04 Å of its measured place.", "Measured on Fe2(SO4)3 (phase not stated): density 3.097 g/cm³ (given as specific gravity).", "Measured on Fe2(SO4)3 (R-3): density 3.097 g/cm³.", "Measured on Fe2(SO4)3 (phase not stated): density 3.097 g/cm³ (specific gravity at 60/60 F).", "Measured: formation enthalpy -2585.2 kJ/mol (monoclinic, 298.15 K, acid solution calorimetry).", "Measured: volume 11.60 Å³/atom (diffraction).", "Measured: volume 12.11 Å³/atom (diffraction)."], "structure": {"cell": {"a": 8.328, "b": 8.586, "c": 14.247, "beta": 124.97}, "sites": [["Fe", "4e", 0.1323, 0.0338, 0.3835], ["Fe", "4e", 0.3683, 0.0344, 0.1152], ["S", "4e", 0.0364, 0.6159, 0.6453], ["S", "4e", 0.2552, 0.1197, 0.6511], ["S", "4e", 0.4567, 0.7477, 0.9946], ["O", "4e", 0.0343, 0.7269, 0.1859], ["O", "4e", 0.1077, 0.5029, 0.7388], ["O", "4e", 0.1177, 0.0814, 0.6811], ["O", "4e", 0.1633, 0.0898, 0.529], ["O", "4e", 0.1651, 0.0735, 0.9496], ["O", "4e", 0.1685, 0.6121, 0.6074], ["O", "4e", 0.2666, 0.6724, 0.9485], ["O", "4e", 0.3023, 0.213, 0.1758], ["O", "4e", 0.3843, 0.1343, 0.4382], ["O", "4e", 0.4336, 0.0235, 0.7194], ["O", "4e", 0.4594, 0.6902, 0.3989], ["O", "4e", 0.4853, 0.627, 0.5734]], "relaxed_in": "r²SCAN+U (U = 2.5 eV on Fe)", "before_relaxation": {"source": "a measured one from the Crystallography Open Database", "space_group": "P2_1/c", "cell": {"a": 8.262, "b": 8.25, "c": 14.124, "beta": 124.99}, "sites": [["Fe", "4e", 0.1319, 0.0335, 0.3834], ["Fe", "4e", 0.3678, 0.0356, 0.1151], ["S", "4e", 0.0361, 0.6139, 0.6451], ["S", "4e", 0.2551, 0.1178, 0.6493], ["S", "4e", 0.4581, 0.749, 0.9958], ["O", "4e", 0.0336, 0.7266, 0.1874], ["O", "4e", 0.1087, 0.5022, 0.739], ["O", "4e", 0.1186, 0.0812, 0.6818], ["O", "4e", 0.1621, 0.0885, 0.5293], ["O", "4e", 0.1649, 0.0744, 0.9511], ["O", "4e", 0.1706, 0.6121, 0.6095], ["O", "4e", 0.2644, 0.6717, 0.9478], ["O", "4e", 0.3056, 0.2139, 0.1787], ["O", "4e", 0.3819, 0.1354, 0.4365], ["O", "4e", 0.4327, 0.0237, 0.7205], ["O", "4e", 0.457, 0.6901, 0.3971], ["O", "4e", 0.4851, 0.6264, 0.573]]}}, "notes_on_the_results": {"notes": ["Its volume ends 6% larger than in the measured structure from which it began, which is beyond the usual error.", "Through its 6 O, each Fe shares corners with 6 S. Through its 4 O, each S shares corners with 4 Fe.", "Another structure of this formula, a measured one (COD 9008258) in space group R-3, lies 1 meV per atom below the crystal, which counts as a tie, and its volume is about 5% larger.", "Its opposed Fe moments are equal, as in an antiferromagnet, and it counts as ferrimagnetic only because no symmetry relates their sites.", "Occupations of the d shells' natural orbitals, out of 1 for each spin, with U = 2.5 eV on Fe: Fe1, majority 0.99 × 5 and minority 0.21, 0.20, 0.10 × 2, 0.09; Fe2, majority 0.99 × 5 and minority 0.21 × 2, 0.10, 0.09, 0.08.", "The band gap runs from the top of the valence bands at a point near k = (0.2, 0.02, −0.69) in the spin of the negative moments to the bottom of the conduction bands at a point near k = (0.32, 0, −0.1) in the other. At their nearest, the two edges' k-points lie 0.18 Å⁻¹ apart. The least direct gap within one spin lies at the zone-boundary point k = (0.5, 0, 0). Here k is in the reciprocal axes of the conventional cell."]}, "run_times": {"relaxation_and_ground_state": ["The learned potential PET-OMat, first guess at the structure, which DFT may not use (68 atoms): 11 s on 4 vCPUs (Intel Xeon).", "r²SCAN+U single point, 8 runs (spin-polarised): from 46 s (68 atoms, 12 k-points) to 5.2 min (136 atoms, 9 k-points, light settings) on 4 vCPUs, summing to 15 min.", "r²SCAN+U single point (68 atoms, 18 k-points, spin-polarised, light settings): 28 s on 16 vCPUs (Intel Xeon).", "r²SCAN+U single point, 3 runs (spin-polarised): from 4 s (136 atoms, 9 k-points, light settings) to 5 s (68 atoms, 60 k-points) on one H100 GPU, summing to 12 s.", "r²SCAN+U relaxation (68 atoms, 12 k-points, spin-polarised, 6 steps): 1.8 min on 16 vCPUs (Intel Xeon).", "r²SCAN+U single point (68 atoms, 12 k-points, light settings): 47 s on 16 vCPUs (AMD EPYC).", "r²SCAN+U single point, 46 runs (68 atoms, spin-polarised): from 12 s (12 k-points, light settings) to 87 s (60 k-points) on 16 vCPUs (AMD EPYC), summing to 19 min.", "r²SCAN+U single point with band energies, 3 runs (68 atoms, 60 k-points, spin-polarised): from 72 s (bands at 15 k-points) to 5.0 min (bands at 80 k-points) on 16 vCPUs, summing to 8.7 min.", "Together these used 9.3 vCPU-hours and 12 s of an H100."]}}